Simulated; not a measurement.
{"formula": "Ba2NiPtO6", "space_group": "Fm-3m", "property": "plasma frequency and Fermi velocity", "method": {"name": "r²SCAN+U (U = 2.4 eV on Ni)", "program": "The DFT code and BoltzTraP2 26.3.1", "known_error": "In our tests on 28 metals, its plasma frequencies missed the measured ones by 13% in the median and were mostly too high, most of all in the magnets Fe and FeSn, at 1.7 and 2.6 times the measured."}, "notes": ["BoltzTraP2 interpolated the bands from 364 irreducible k-points. The sums over the Fermi surface are at 300 K, without spin–orbit coupling. The plasma frequency is Drude's, unscreened. All electrons are taken to have one mean free path λ, which isn't calculated. Correlations that make electrons heavier are left out.", "These figures depend on the U, and this method can leave a real Mott insulator metallic.", "These are the figures of the magnetic order that is given, and can change much with that order.", "The remaining notes are on the crystal's structure and ground state.", "The magnetic orders were compared without spin–orbit coupling, which is strong on Pt, and can change which is lowest.", "r²SCAN+U can choose the wrong magnetic order, or give one to a crystal that really has none."], "caution": "The crystal's structure or ground state is in some doubt; see the notes after the results.", "structure": {"cell": {"a": 8.066}, "sites": [["Ba", "8c", 0.25, 0.25, 0.25], ["Ni", "4a", 0, 0, 0], ["Pt", "4b", 0.5, 0.5, 0.5], ["O", "24e", 0.2567, 0, 0]], "relaxed_in": "r²SCAN+U (U = 2.4 eV on Ni)", "starting_structure": "a calculated one from the Alexandria database"}, "values": {"plasma_frequency_eV": 1.4, "rms_fermi_velocity_1e5_m_per_s": 1.58, "resistivity_times_mean_free_path_1e-16_ohm_m2": 43.4, "spin_polarisation_of_current_percent": -100}, "ground_state": {"method": "r²SCAN+U", "program": "dft", "energy_above_hull_meV_per_atom": 64, "magnetic_order": "ferromagnetic"}, "notes_on_the_results": {"notes": ["The mean plasma frequency is 0.00 eV for the majority spin and 1.40 eV for the minority spin, which add in squares. In these sums the two spins have 0.00 and 0.39 states per eV and atom. With one relaxation time, the current's spin polarisation is 100%, in favour of the minority spin.", "The remaining notes are on the crystal's structure and ground state.", "The crystal comes out as a metal with its U, which suits insulators: a U favours moments, and an order of charges or orbitals that would open a gap can be missed."]}, "run_times": {"this_property": ["r²SCAN+U single point with band energies (10 atoms, 864 k-points, bands at 29 k-points, spin-polarised): 23 s on 4 vCPUs (AMD EPYC).", "r²SCAN+U single point with band energies, 6 runs (10 atoms, 864 k-points, spin-polarised): from 12 s (bands at 72 k-points) to 27 s (bands at 320 k-points) on 16 vCPUs (AMD EPYC), summing to 2.1 min.", "BoltzTraP2, band interpolation and Boltzmann transport, 4 runs (10 atoms, 9 bands): from 4 s (145 irreducible k-points) to 7 s (364 irreducible k-points) on 4 vCPUs (Intel Xeon), summing to 21 s.", "Together these used 37 vCPU-minutes."]}}